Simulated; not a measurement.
{"formula": "BiInO3", "space_group": "C2/c", "property": "surface energy and band edges", "of": {"face": "(1 1 1)", "termination": "half a plane of O, with Bi at 0.23 Å beneath it as cut"}, "method": {"name": "r²SCAN on a slab, with HSE06 for the band edges that are marked so", "program": "dft", "known_error": "In our tests on ten faces, ionisation energies were on average 0.4 eV off in HSE06 and 0.8 in r²SCAN, and up to 1.1 and 1.7 too low (MgO), and seven faces' affinities 0.3 and 0.4 eV off on average, and up to 0.9 and 1.2; the surface energy is untested."}, "notes": ["The band edges are the crystal's own, and leave out the face's states in the gap.", "The cut leaves half of one plane on each side, and a face that ends in a whole plane can have very different values.", "The slab is bare and stoichiometric. A learned potential (PET-OMat) chose its cut and starting positions, from which r²SCAN relaxed it, with its middle held. A reconstruction may have been missed.", "The remaining notes are on the crystal's structure and ground state.", "With spin–orbit coupling a gap in r²SCAN is usually too narrow, so it needn't be nearer the real one than the gap without."], "caution": "Some of these results are doubtful; see the notes after them.", "values": {"surface_energy_J_per_m2": 0.79, "ionisation_energy_eV": 6.17, "electron_affinity_eV": 2.73, "ionisation_energy_hse06_eV": 6.67, "electron_affinity_hse06_eV": 2.5, "gap_at_face_eV": 3.23, "filled_surface_states_above_valence_top_eV": 0.22, "tensile_surface_stress_averaged_over_directions_N_per_m": 1.4, "outer_atoms_move_out_from_slab_middle_A": {"O": {"least": -1.5, "greatest": -0.07}}}, "structure": {"cell": {"a": 10.071, "b": 5.975, "c": 10.284, "beta": 108.75}, "sites": [["Bi", "8f", 0.1358, 0.1796, 0.6345], ["In", "4c", 0.25, 0.25, 0], ["In", "4e", 0, 0.2477, 0.25], ["O", "8f", 0.0799, 0.1714, 0.081], ["O", "8f", 0.1489, 0.0361, 0.8307], ["O", "8f", 0.1651, 0.4586, 0.3674]], "relaxed_in": "r²SCAN", "starting_structure": "a calculated one from the Alexandria database", "slab": {"atoms": 100, "thickness_A": 21.0, "surface_cell": {"a": 5.85, "b": 11.89, "gamma": 91.0}}}, "ground_state": {"method": "r²SCAN", "program": "dft", "energy_above_hull_meV_per_atom": 30, "magnetic_order": "none"}, "notes_on_the_results": {"notes": ["Relaxing forms new Bi–O bonds of 2.03 Å in place of severed ones.", "It moves O atoms by up to 2.4 Å, so the values are of a face that has rearranged, and may no longer end as it was cut.", "The cut breaks 5.7 Bi–O (2.17 to 2.56 Å) and 5.7 In–O (2.14 to 2.21 Å) bonds per nm², besides 2.9 Bi–O (2.98 Å) contacts, for the two new faces together.", "The values leave out spin–orbit coupling, which takes the crystal's gap from 3.44 to 3.21 eV, and can move both band edges.", "Another cut of this face gives 0.75 J/m².", "The remaining notes are on the crystal's structure and ground state.", "The crystal's relaxation began in space group Cc with 20 atoms in the primitive cell, and ended within 0.03 Å of the higher symmetry of space group C2/c.", "Without spin–orbit coupling, a wide gap in r²SCAN of an oxide of Bi is typically within about 10% of the measured edge of absorption."]}, "run_times": {"this_property": ["The learned potential PET-OMat, first guess at the structure, which DFT may not use (20 atoms): 9 s on 4 vCPUs (AMD EPYC).", "The learned potential PET-OMat, screening and relaxations of candidate slabs, 4 runs: from 4.2 min (at most 200 atoms, 1 face) to 13 min (at most 128 atoms, 15 faces) on 16 vCPUs (AMD EPYC), summing to 27 min.", "r²SCAN relaxation in a fixed cell, 9 runs (cell with vacuum): from 27 s (60 atoms, 6 k-points, 7 steps) to 5.6 min (160 atoms, 4 k-points, 7 steps) on 16 vCPUs, summing to 16 min.", "r²SCAN single point, 17 runs: from 11 s (60 atoms, 6 k-points, cell with vacuum) to 17 min (80 atoms, 60 k-points, cell with vacuum) on 16 vCPUs, summing to 32 min.", "r²SCAN single point, 4 runs: from 26 s (20 atoms, 40 k-points) to 39 s (40 atoms, 20 k-points) on 4 vCPUs (Intel Xeon), summing to 2.2 min.", "r²SCAN single point with band energies, 4 runs (cell with vacuum): from 87 s (100 atoms, 8 k-points, bands at 22 k-points) to 3.5 min (160 atoms, 4 k-points, bands at 14 k-points) on 16 vCPUs, summing to 10 min.", "r²SCAN single point with band energies, 2 runs (20 atoms, 24 k-points, bands at 1 k-point): 18 s each on 4 vCPUs (Intel Xeon).", "HSE06 single point with band energies (20 atoms, 24 k-points, bands at 5 k-points): 32 s on 16 vCPUs (AMD EPYC).", "HSE06 single point, 4 runs (cell with vacuum): from 99 s (60 atoms, 6 k-points) to 5.5 min (120 atoms, 4 k-points) on 16 vCPUs, summing to 13 min.", "Together these used 26 vCPU-hours.", "These runs were for 6 cuts of its faces together."]}}